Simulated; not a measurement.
{"formula": "K3Pu(PO4)2", "space_group": "P2_1/m", "property": "magnetic ordering temperature, exchange couplings and magnons", "method": {"name": "r²SCAN+U (U = 1 eV on Pu) fit to collinear orders' energies, with a classical Monte Carlo", "program": "The DFT code and UppASD 6.0.2", "known_error": "Our tests had too few crystals with such spins to give its error."}, "notes": ["These values belong to the calculated collinear order, which may well not be the real one, and another order would have others.", "The couplings are from the energies of collinear orders, with the relaxed crystal held. 15 runs were made, in cells of up to 56 atoms. The k-meshes have 12 to 24 points.", "The Curie–Weiss temperature is much rougher than an ordering temperature, and can have the wrong sign where couplings compete.", "With the same couplings, quantum spins S would have mean-field and Curie–Weiss temperatures (S + 1)/S times as large as these classical ones.", "With a U the couplings and magnons may still be too strong. Classical spins order too low, which can hide that in the temperature.", "The remaining notes are on the crystal's structure and ground state.", "With spin–orbit coupling a gap in r²SCAN+U is usually too narrow, so it needn't be nearer the real one than the gap without.", "r²SCAN+U can choose the wrong magnetic order, or give one to a crystal that really has none."], "caution": "The crystal's structure or ground state is in some doubt; see the notes after the results.", "structure": {"cell": {"a": 7.445, "b": 5.635, "c": 9.591, "beta": 90.76}, "sites": [["K", "2e", 0.0097, 0.25, 0.1907], ["K", "2e", 0.3003, 0.25, 0.9159], ["K", "2e", 0.8618, 0.25, 0.5929], ["Pu", "2e", 0.5103, 0.25, 0.2903], ["P", "2e", 0.3043, 0.25, 0.5724], ["P", "2e", 0.7385, 0.25, 0.9133], ["O", "2e", 0.2167, 0.25, 0.4253], ["O", "2e", 0.5094, 0.25, 0.5536], ["O", "2e", 0.6809, 0.25, 0.0681], ["O", "2e", 0.9421, 0.25, 0.8999], ["O", "4f", 0.2461, 0.0262, 0.6537], ["O", "4f", 0.3411, 0.5262, 0.1584]], "relaxed_in": "r²SCAN+U (U = 1 eV on Pu)", "starting_structure": "a guess, made by putting other elements into another crystal's structure, and relaxing or resizing it with learned potentials"}, "values": {"curie_temperature_K": null}, "ground_state": {"method": "r²SCAN+U", "program": "dft", "energy_above_hull_meV_per_atom": 0, "magnetic_order": "ferromagnetic", "kind_of_order_is_decided_in_this_method": false}, "notes_on_the_results": {"notes": ["Because of the f moments of Pu, none of the figures below is given as a value.", "They are fitted to E = −Σ J e·e over pairs of unit vectors, so a positive J favours parallel spins. There are 6 couplings, out to 9.3 Å, which take in those of longer bonds. Of the couplings, 3 are too small to tell from none, and taken as none. The fit has no separate term for one bond within that reach, at 9.09 Å, so its coupling is either missing or taken in by others. The fit misses the energies by 0.00 meV per spin, where those energies span 0.59 meV per spin. The spins are Pu 5.0 μB, by the orders' net moments. Spin–orbit coupling is left out, and the functional describes the f moments of Pu badly, so what follows may be far from the truth.", "The chief couplings in meV, each with the first atom's number of such neighbours: Pu–Pu +0.20 (2 at 4.91 Å), −0.07 (2 at 5.63 Å), +0.10 (2 at 6.24 Å).", "All of one atom's couplings add up to: Pu +0.45 meV.", "In the model this order is stable against every small turn, so no spiral, canting or other order lies lower.", "In a classical Monte Carlo (UppASD) it orders at 0.41 K, against 1.7 K in mean field. In two directions or three the order has next to no stiffness against a slow twist, since its couplings are weak there, or cancel. The Monte Carlo's figure then rests on what little holds the order together, and on the shape of the sample that was simulated, so it isn't given as a value. Whether and where the real crystal orders would also depend on quantum fluctuations and on the anisotropy, which is left out. The Curie–Weiss temperature is +1.7 K for these classical spins.", "Magnons, by UppASD's linear spin-wave theory without anisotropy: their band is 0.47 meV wide, and some spins twist almost freely, at least in one direction, so no stiffness is given for the long waves.", "The remaining notes are on the crystal's structure and ground state.", "The ground state's moments on plutonium are the spins alone, without the orbital moments that spin–orbit coupling brings. The real moments on plutonium, and their order, may be quite different, or they may vanish.", "The magnetic order is undecided, since the lowest states are too close to rank with confidence."]}, "run_times": {"this_property": ["r²SCAN+U single point, 15 runs (spin-polarised): from 28 s (28 atoms, 24 k-points) to 2.0 min (56 atoms, 12 k-points) on 16 vCPUs, summing to 16 min.", "UppASD, classical Heisenberg Monte Carlo temperature scan with the model's ground state and spin waves (2 spins and 6 couplings per cell, supercells of some thousands of spins): 15 s on 16 vCPUs (Intel Xeon).", "Together these used 4.2 vCPU-hours."]}}